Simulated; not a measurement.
{"formula": "Ag2GaAlSe4", "space_group": "I-4", "property": "point defect", "of": {"defect": "Ga on Al's site"}, "method": {"name": "r²SCAN+rVV10 supercell at one k-point, searched from several starting structures in PBEsol, corrected for its size, and set against HSE06's band edges", "program": "VASP 6.6.1, with our DFT code for the band edges and the permittivity, and pydefect 0.10.1 for the correction", "known_error": "This sort of defect wasn't checked systematically, but donors' levels deeper than 0.1 eV were 0.4 eV from measured ones on average, and anion vacancies' 0.6 eV; formation energies were 0.5 eV off for Schottky and Frenkel pairs, nearly all in halides, and a like calculation of neutral oxygen vacancies was 0.8 eV off."}, "notes": ["Charges from +2 to −2 were calculated, in a supercell of 48 atoms whose images lie 10.9 Å apart. There, at one mean-value k-point, away from Γ, VASP relaxed 14 defect structures with PBEsol, and then, with r²SCAN+rVV10, the best at each charge that the defect held. A relaxation stops, often at its first step in the second functional, once it is predicted to gain under 4 meV more in the first or 8 meV in the second, and that gain is counted. One that runs out of steps may have up to 50 meV left. The size correction (after Kumagai and Oba) uses a static permittivity of 9.2 to 9.4 by axis.", "An electron that might trap itself beside it wasn't sought. Only the nearest neighbours are listed, so longer bonds may be left out.", "The remaining notes are on the crystal's structure and ground state.", "r²SCAN+rVV10 puts Cu's and Ag's filled d levels too high, so such a compound's gap is typically 0.6 to 1.1 eV too narrow, and can close."], "caution": "Some of these results are doubtful; see the notes after them.", "values": {"host_band_gap_eV": 1.88, "stable_charges": [0], "transition_levels": [], "formation_energy_with_fermi_level_at_valence_band_top_eV": {"0": 0.01}, "formation_energy_with_fermi_level_in_mid_gap_eV": 0.01, "growth_for_these_energies": {"favours_the_defect": "most", "chemical_potentials_from_elements_at_0_K_eV": {"Ga": -0.77, "Al": -1.55}, "in_equilibrium_with": ["solid AgAlSe₂ from the Materials Project", "solid AgGaSe₂ from the Materials Project"]}}, "structure": {"cell": {"a": 5.985, "c": 10.886}, "sites": [["Ag", "2a", 0, 0, 0], ["Ag", "2c", 0, 0.5, 0.25], ["Ga", "2b", 0, 0, 0.5], ["Al", "2d", 0, 0.5, 0.75], ["Se", "8g", 0.2163, 0.2509, 0.6259]], "relaxed_in": "r²SCAN+rVV10", "starting_structure": "a calculated one from the Open Quantum Materials Database"}, "ground_state": {"method": "r²SCAN+rVV10", "program": "our DFT code", "energy_above_hull_meV_per_atom": 1, "magnetic_order": "none"}, "notes_on_the_results": {"notes": ["Aligned by the mean electrostatic potential, HSE06's valence-band top lies 0.38 eV below r²SCAN+rVV10's, and its conduction-band bottom 0.23 eV above r²SCAN+rVV10's, whose gap is 1.27 eV with the supercell's settings. Unless it is said below, a deep level stays put while those edges move, so its depth changes by that edge's shift.", "The defect is neutral at every Fermi level, with no level in the gap.", "At a charge of 0, it has 4 Se at 2.41 Å, where Al had 4 Se at 2.39 Å.", "These energies put the crystal 1 meV per atom above its competing phases of other formulas, which is within the functional's error, so it is taken as level with them, which narrows the chemical potentials' range or fixes them.", "With the Fermi level at the valence-band top, the formation energy is 5.89 eV at a charge of −2. By these runs that charge is never stable, and in a larger cell the defect may not keep it."]}, "run_times": {"this_property": ["Our DFT code, r²SCAN single point, 2 runs (8 atoms): 8 s (4×4×4 k-mesh) and 15 s (200 k-points) on 4 vCPUs (AMD EPYC).", "Our DFT code, r²SCAN single point with band energies, 3 runs (8 atoms): from 9 s (4×4×4 k-mesh, bands at 3 k-points) to 21 s (4×4×4 k-mesh, bands at 62 k-points) on 4 vCPUs (AMD EPYC), summing to 40 s.", "Our DFT code, HSE06 single point with band energies (8 atoms, 75 k-points, bands at 2 k-points): 57 s on 16 vCPUs (AMD EPYC).", "Our DFT code, r²SCAN DFPT Γ-point phonons, permittivity and Born charges with their ground state (8 atoms, 128 k-points, further k-points of its own for the field's response): 78 s on 16 vCPUs (AMD EPYC).", "pydefect, finite-size charge corrections, 12 runs: 2 to 4 s each on 4 vCPUs, summing to 30 s.", "Its runs, timed or not, include those on the perfect crystal, and any on an element, but not those behind its hull of competing phases."]}}